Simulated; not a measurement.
{"formula": "Ba3SnO4", "space_group": "Pmn2_1", "property": "Pockels effect", "method": {"name": "r²SCAN perturbation theory for χ⁽²⁾, the Raman tensors, the Born charges and the vibrations at Γ, in a clamped cell at 0 K and at low optical frequency", "program": "The DFT code, with our own scripts for combining those by Veithen, Gonze and Ghosez's formula", "known_error": "In our tests of χ⁽²⁾, from which the electrons' part follows, on 17 crystals with gaps over 1.5 eV in r²SCAN, a main entry was typically 15% from the one measured with infrared light and at worst 3 times it, in NaNO₂, and small entries were far rougher."}, "notes": ["The electrons' response keeps r²SCAN's own gap, which is about 2.5 eV on its k-mesh, though a mesh can miss the band edges. The electrons' part of r doesn't rest on the vibrations, and is given for its own best directions.", "Where a cation has a lone pair, as Pb, Bi and Sn can, r²SCAN can greatly overstate the polar distortion, as it did in PbTiO₃ and Sn₂P₂S₆.", "The values leave out spin–orbit coupling.", "The remaining notes are on the crystal's structure and ground state.", "The gap in r²SCAN is typically 20 to 30% too narrow, by our tests."], "caution": "Some of these results are doubtful; see the notes after them.", "structure": {"cell": {"a": 10.451, "b": 5.561, "c": 5.574}, "sites": [["Ba", "2a", 0, 0.2431, 0], ["Ba", "4b", 0.2506, 0.7486, 0.0081], ["Sn", "2a", 0, 0.7514, 0.5087], ["O", "2a", 0, 0.1163, 0.4806], ["O", "2a", 0, 0.7357, 0.8742], ["O", "4b", 0.2491, 0.2394, 0.022]], "relaxed_in": "r²SCAN", "starting_structure": "a calculated one from the Alexandria database"}, "values": {"largest_r_pm_per_V": null, "largest_n3r_pm_per_V": null, "largest_n3r_over_the_permittivity_along_the_field_pm_per_V": null, "largest_electrons_part_pm_per_V": 0.51, "refractive_indices_for_light_polarised": {"along a": 2.228, "along b": 2.093, "along c": 2.092}}, "ground_state": {"method": "r²SCAN", "program": "dft", "energy_above_hull_meV_per_atom": 74, "magnetic_order": "none"}, "notes_on_the_results": {"notes": ["No r is given. A vibration at Γ is imaginary, at 136i cm⁻¹, so in r²SCAN the crystal would distort, unless zero-point motion or heat holds it. The ions' response is given only at a minimum. That vibration's kinetic energy is 58% O and 40% Sn. Moving the atoms along the vibration at 136i cm⁻¹ would lower the space group to Pc.", "The remaining notes are on the crystal's structure and ground state.", "The crystal's relaxation moved far from the starting structure."]}, "run_times": {"this_property": ["r²SCAN DFPT Raman tensors and χ⁽²⁾ with their ground state (16 atoms, 18 k-points, 196-point k-mesh for the density and further k-points of its own for the field's response): 3.4 min on 16 vCPUs (AMD EPYC).", "r²SCAN DFPT Γ-point phonons, permittivity and Born charges with their ground state (16 atoms, 36 k-points, further k-points of its own for the field's response): 74 s on 16 vCPUs (AMD EPYC).", "Together these used 74 vCPU-minutes."]}}